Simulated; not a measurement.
{"title": "Diffusion of Ag through Mo₃Si, by Mo vacancies", "series": ["Ag in silicides, on a metal's site", "Guests in Mo₃Si, on the Mo site"], "method": "Plane-wave PAW DFT in our DFT code, in a neutral periodic cell of the ideal crystal, of fixed size, at 0 K, with no zero-point energy or spin–orbit coupling. The learned potential PET-MAD-S 1.6 proposed starting structures, and gives none of the values. r²SCAN relaxed them with quicker settings: a 2×2×2 k-mesh, a smearing of 0.2 eV, coarser grids, larger cores for a host's late metals, and plane waves that fade out around 390 eV. r²SCAN's energies are single points at those structures, on a 5×5×5 mesh (interpolated from a coarser one) with that cutoff at 450 eV and a search for lower electronic and magnetic states, and are extrapolated from a smearing of 0.1 eV to none. PBEsol, RPBE and optB86b-vdW gave single points on the coarse mesh, with spin only where r²SCAN has moments and with those structures stretched to each one's own lattice, and take r²SCAN's correction for the mesh.", "search": "The potential found 10 forms and tried 74 paths between them. r²SCAN then made 14 relaxations, screened the saddles that could matter by single points, and made 7 climbing-image elastic bands, from bent starts. No saddle's vibrations were calculated. The search allows one vacancy, within 4.6 Å of the guest, and at most one host atom on a wrong site, so it leaves out clusters of vacancies. This is diffusion through the perfect lattice, while in a real film grain boundaries are often much faster.", "definitions": "The migration barrier is the highest saddle of the lowest path found on which the guest can travel without end, over the defect's lowest form. The pair has to travel as a whole, so the vacancy must also get round the guest, or leave it and come back. A binding energy is positive where the two attract. The activation energies are the highest saddle over the lone guest on its site, with and without the cost of making the vacancy, and hold at low temperature while few guests are paired. But where a vacancy costs less than the binding energy, most guests on these sites are paired in equilibrium, so the one with equilibrium vacancies counts from the pair, and equals the migration barrier. Clusters aren't allowed for. A guest that prefers another sort of site has to pay that difference too. A removed host atom goes to a reservoir at either of two limits. Each is where the host meets that pure element (body-centred cubic Mo; diamond-cubic Si) or, if that comes first, where the other element's vacancies cost nothing. Each method has its own limits, which are named as in r²SCAN. These are outer bounds, which ignore antisites, the host's other compounds and any that the guest would form. A relaxation volume is by how much the defect would swell a free crystal, and directions are on the conventional cell's three axes.", "known_errors": "Against measurements, the main method's activation energies with equilibrium vacancies, taken at a pure element's chemical potential or midway between the two and not at these records' narrower limits, were 51% off on average (2.25 eV, and at worst 101% too high, for Mo in MoSi₂) for 10 cases in TiC, ZrC, NbC, NiAl, MoSi₂, TiSi₂, CoSi₂ and TiN, and 9 were too high. That misses our mark for the values. The other functionals erred alike. The cell's size and the search's limits explain a part. The rest, which wasn't tested, is probably that real samples are off stoichiometry, and diffuse by clusters of defects or along boundaries. So diffusion in a real film may be many decades faster. The barrier wasn't checked apart from the other terms. In tests, a final mesh 1.6 times as dense moved 9 barriers by 0.01 eV on average (0.4% of their size, and 0.03 eV at most), and 21 vacancies' formation energies by 0.03 eV on average (1.4% of their size, and 0.13 eV at most). Cells of twice the size moved 14 barriers by 0.09 eV on average (3.0% of their size, and 0.39 eV at most), and 12 vacancies' formation energies by 0.07 eV on average (2.3% of their size, and 0.29 eV at most). VASP in our DFT code's place moved 7 barriers by 0.01 eV on average (0.3% of their size, and 0.02 eV at most), and 4 vacancies' formation energies by 0.01 eV on average (0.3% of their size, and 0.02 eV at most). The search can miss a lower path or form. Of 53 routes that a test searched again, twice as hard and with other potentials, 4 ended with a saddle or a resting form over 0.1 eV lower, and 2 with one that much higher, by up to 23% of the barrier. Binding energies are less sure in proportion. The denser mesh moved 7 of them by 0.03 eV on average (9% of their size, and 0.06 eV at most), and the larger cells moved 10 by 0.04 eV (10%, and 0.14 eV at most).", "doubts": ["Some of these results are doubtful; see the notes after them."], "host": {"name": "Mo₃Si", "structure": "Cr₃Si type (A15)", "space_group": "Pm-3n (223)", "r²SCAN lattice constants, Å": [4.884, 4.884, 4.884], "r²SCAN bulk modulus, GPa": 264, "supercell": "128 sites, at least 13.81 Å from their images", "formation energy, eV per atom": {"r²SCAN": -0.33, "PBEsol": -0.37, "RPBE": -0.31, "optB86b-vdW": -0.31}, "r²SCAN mean Bader charges, e": {"Mo": 0.21, "Si": -0.62}, "r²SCAN chemical potentials, in eV from the pure elements'": {"Mo-rich": {"Mo": 0.0, "Si": -1.32}, "Si-rich": {"Mo": -0.44, "Si": 0.0}}}, "values": {"migration barrier, eV": {"r²SCAN": 3.39, "PBEsol": 3.37, "RPBE": 3.16, "optB86b-vdW": 3.22}, "vacancy's formation energy, eV": {"against pure Mo": {"r²SCAN": 2.22, "PBEsol": 2.33, "RPBE": 2.03, "optB86b-vdW": 2.16}, "Mo-rich": {"r²SCAN": 2.22, "PBEsol": 2.33, "RPBE": 2.03, "optB86b-vdW": 2.16}, "Si-rich": {"r²SCAN": 1.78, "PBEsol": 1.83, "RPBE": 1.62, "optB86b-vdW": 1.75}}, "activation energy with equilibrium vacancies, eV": {"Mo-rich": {"r²SCAN": 4.12, "PBEsol": 4.22, "RPBE": 3.73, "optB86b-vdW": 3.91}, "Si-rich": {"r²SCAN": 3.68, "PBEsol": 3.72, "RPBE": 3.32, "optB86b-vdW": 3.5}}, "binding energy of the lowest pair, eV": {"r²SCAN": 1.48, "PBEsol": 1.48, "RPBE": 1.46, "optB86b-vdW": 1.47}, "activation energy at a fixed concentration of vacancies, eV": {"r²SCAN": 1.9, "PBEsol": 1.89, "RPBE": 1.7, "optB86b-vdW": 1.75}, "r²SCAN binding energy of a pair 4.57 Å apart, partly with the quicker settings, eV": 0.16, "the path's highest hop that moves the guest": {"in which": "the guest moves 2.77 Å", "its top over the lowest pair, eV": {"r²SCAN": 1.85, "PBEsol": 1.88, "RPBE": 1.75, "optB86b-vdW": 1.8}}, "directions": "That barrier is for travel along [0 1 0] or any equivalent. A vacancy that goes further than 4.6 Å from the guest wasn't tried, and might open more directions at that barrier.", "migration barrier in all three dimensions (an upper bound), eV": {"r²SCAN": 3.68, "PBEsol": 3.62, "RPBE": 3.46, "optB86b-vdW": 3.49}, "agreement": "r²SCAN, PBEsol, RPBE and optB86b-vdW put the migration barrier from 3.16 to 3.39 eV, a spread of 7% of r²SCAN's value."}, "rates": {"about": "Each is log₁₀ of a rate in s⁻¹, as ν exp(−E/kT) with that functional's energy. ν is 4.1 THz, the frequency in a sine-shaped well of the limiting hop's r²SCAN height, length and mass. That leaves out the entropy and the number of equivalent hops, which can add two or more decades, and an error of 0.1 eV is 0.75 decades at 400 °C.", "one pair's passages over the highest saddle": {"100 °C": {"r²SCAN": -33.1, "PBEsol": -32.9, "RPBE": -30.0, "optB86b-vdW": -30.9}, "400 °C": {"r²SCAN": -12.7, "PBEsol": -12.6, "RPBE": -11.0, "optB86b-vdW": -11.5}, "800 °C": {"r²SCAN": -3.3, "PBEsol": -3.2, "RPBE": -2.2, "optB86b-vdW": -2.5}}}, "the lowest form, in r²SCAN": {"form": "The guest is on a site of Mo, 0.54 Å from its centre. Empty site: Mo (1.9 Å from the guest).", "guest's nearest atoms' distances, Å": {"Si": [2.58, 2.58, 3.0, 3.0], "Mo": [2.87, 2.88, 2.88, 2.88, 2.88, 3.23, 3.23, 3.23, 3.23]}, "guest's Bader charge, e": -0.23, "guest's Bader volume, Å³": 17.4, "guest's moment, μB": 0.0, "relaxation volume, Å³": -3.9, "atoms around the guest (x y z from it, Å)": "Si -0.73 0.00 -2.48; Si -0.73 0.00 2.48; Mo 2.87 0.00 0.00; Mo -0.69 -2.52 -1.22; Mo -0.69 2.52 -1.22; Mo -0.69 -2.52 1.22; Mo -0.69 2.52 1.22; Si 1.74 -2.44 0.00; Si 1.74 2.44 0.00; Mo 1.75 -1.22 -2.42; Mo 1.75 1.22 -2.42; Mo 1.74 -1.22 2.42; Mo 1.74 1.22 2.42"}, "the highest saddle, in r²SCAN": {"on a hop in which": "an atom of Mo moves 3.12 Å", "that atom's nearest atoms' distances, Å": {"Si": [2.37, 2.46], "Mo": [2.44, 2.53, 2.85, 3.01], "Ag": [2.61]}, "guest's nearest atoms' distances, Å": {"Si": [2.55, 2.7, 2.94, 3.04], "Mo": [2.61, 2.66, 2.8, 2.87, 2.91, 3.02, 3.03, 3.15, 3.25]}, "guest's Bader charge, e": -0.4, "guest's Bader volume, Å³": 16.6, "guest's moment, μB": 0.0, "relaxation volume, Å³": 0.5, "atoms around the guest (x y z from it, Å)": "Si 1.05 -2.32 0.19; Mo 1.99 0.99 1.38; Mo -2.65 0.17 0.20; Si -1.45 0.15 -2.28; Mo 1.02 -1.09 -2.37; Mo 1.02 1.36 -2.31; Mo -1.43 -2.30 -1.05; Si 0.95 2.78 0.06; Mo -1.43 -2.26 1.41; Mo 0.99 -0.93 2.71; Si -1.44 0.16 2.67; Mo -1.45 2.59 -1.05; Mo -1.42 2.56 1.41"}, "path": {"about": "Energies here are r²SCAN's with the quicker settings, over form A, which is the lowest with the final ones. These hops can be repeated without end, and each round advances the guest by 2.44 Å along [0 1 0] on average.", "forms": {"A": {"energy, eV": 0.0, "form": "The guest is on a site of Mo, 0.54 Å from its centre. Empty site: Mo (1.9 Å from the guest)."}, "B": {"energy, eV": 1.07, "form": "The guest is on a site of Mo, 0.12 Å from its centre. Empty site: Mo (2.9 Å from the guest)."}}, "hops": [{"from": "A", "to": "B", "in which": "an atom of Mo moves 3.12 Å", "top, eV": 3.33}, {"from": "B", "to": "B", "in which": "the guest moves 2.77 Å", "top, eV": 1.79}, {"from": "B", "to": "A", "in which": "an atom of Mo moves 3.12 Å", "top, eV": 3.33}]}, "notes_on_the_results": {"doubts": ["A host atom's hop limits the path, and atoms can take wrong sites well under its top. Cycles with two host atoms on wrong sites weren't tried, so the barrier is an upper bound."]}, "run_times": ["r²SCAN relaxation of the perfect supercell, in our DFT code (128 atoms): 153 s on 16 vCPUs (Intel Xeon).", "r²SCAN single points at the full cutoff, on the fine mesh with a search for lower electronic states, and on the coarse mesh, in our DFT code, 7 runs (127 to 128 atoms): 40 to 53 s each on one H100.", "single points in PBEsol, RPBE, optB86b-vdW, in our DFT code, 4 runs (127 to 128 atoms): 12 to 33 s each on one H100.", "relaxations of a reference crystal or molecule in each functional, in our DFT code, 8 runs (1 to 8 atoms): 5 to 21 s each on 8 vCPUs (AMD EPYC, Intel Xeon).", "a search for forms and paths with the learned potential PET-MAD-S 1.6, which only proposes structures (127 atoms): 1,961 s on 8 vCPUs (AMD EPYC).", "a stretch of the search for the lowest path, which is many r²SCAN relaxations and elastic bands, in our DFT code (127 atoms): 250 s on one H100.", "a search for single sites' forms with the learned potential PET-MAD-S 1.6, which only proposes structures, 2 runs (127 to 128 atoms): 137 to 691 s each on 4 vCPUs (AMD EPYC).", "r²SCAN relaxations of one site, in our DFT code, 2 runs (127 to 128 atoms): 131 to 211 s each on 8 vCPUs (AMD EPYC, AMD EPYC 9755)."]}